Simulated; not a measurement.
{"property": "how strain changes a hop's barrier", "host": "α-Al2O3", "formula": "Al2O3", "defect": "Cl on a site of O paired with a vacancy of O", "symbol": "Cl_O–v_O", "method": "Plane-wave PAW DFT, in a supercell of 190 sites with one k-point away from Γ, Gaussian smearing of 0.01 eV and no symmetry, at 0 K and without vibrations, dispersion or spin–orbit coupling. The starts are the lowest form and the highest saddle of the lowest path for long-range travel that a search with elastic bands had found in r²SCAN, without strain and with an older build. That path keeps the vacancy within 4.0 Å of the guest. r²SCAN relaxed the atoms to 0.005 eV/Å without strain, and to 0.01 at each strain of the series. The saddle, to twice those forces, came from a minimum-mode search that tested its curvature and order once but not its ends, and was mostly followed by relaxations across that mode and our own Newton steps along it. HSE06, PBEsol and DD-r²SCAN each moved the atoms again, without strain. Each method has its own lattice and elastic constants, and its cutoff's middle is 570 eV in r²SCAN, 510 eV in HSE06, 510 eV in PBEsol and 570 eV in DD-r²SCAN. DD-r²SCAN is a dielectric-dependent global hybrid on r²SCAN, whose 32.2% of exact exchange is the inverse of r²SCAN's optical permittivity. Each relaxed cell was searched for lower electronic states. A strained one starts from the unstrained structure and magnetic order, so another form may come lower under strain. Dipoles come from the stress less the perfect supercell's, averaged over the defect's own symmetry. Charged formation energies have Kumagai and Oba's correction, with r²SCAN's static permittivity and its slope in the strain. Their dipoles take the band edge's own slope, in place of the program's estimated offset. A barrier is a plain difference of energies.", "known_error": "This kind missed its check against measurements. The main methods missed five measured migration volumes, all small, by 93% of their mean size on average. Only one was in a host with a gap, germanium, where r²SCAN has the right sign but over twice the size. No saddle's anisotropy was checked. A migration volume can depend on the supercell's size, mostly in oxides and Ge. In r²SCAN a larger supercell changed 13 of 77 migration volumes by over 10% and 0.5 Å³, with a median of 19% among those. Ten of them were among the 32 in oxides, and two among the five in Ge.", "definitions": "Strain and stress are positive in tension. The conventional cell's a lies along x and its b in the plane of x and y, and tensors are listed as xx, yy, zz, yz, xz and xy. The elastic dipole is minus the formation energy's slope in the strain, with the atoms' chemical potentials fixed. The relaxation volume is that energy's slope in the pressure, where 1 Å³ is 6.24 meV/GPa. It's the crystal's change of volume at a fixed number of sites. An atom's listed neighbours are only its nearest, and may leave out bonds that are over about a tenth longer. So these volumes and the series leave out the new site that a vacancy's atom may take elsewhere, which its formation volume and enthalpy would include. A charged defect's values depend on where its electrons go, and have the Fermi level tied to the valence band's top unless they name the conduction band. Where a strain splits either edge, dipoles and slopes take its mean. The barrier is the saddle's energy over the lowest form's, which needn't lie beside it, and leaves out the defect's formation. The migration dipole is the saddle's less the mean over the lowest form's orientations, and a positive migration volume means that pressure raises the barrier. Under biaxial strain the crystal is a film on the named plane with a free face, and under uniaxial stress a bar along the named direction with free sides, both by linear elasticity. Slopes are for the printed orientation under each equivalent plane or direction. The series takes at each sign the one that lowers the energy most, as if the defect could turn, and does so for the form and the saddle separately, so it gives the easiest copy of this hop, which needn't be enough for long-range travel. The barrier's slopes hold only while a strain splits the lowest form's orientations by less than kT.", "notes": ["Another saddle on the path lay within 0.15 eV of this one, and could become the highest under strain.", "Another form lay within 0.15 eV of the lowest, and could fall below it under strain.", "This charge needn't be the stable one at a given Fermi level.", "The series changes the barrier by more than the margin at which the search met another path's top. No such rival was strained, so at the larger strains this needn't be the barrier to travel.", "Without strain, one such path runs only within one plane, or any equivalent one, and the search found none as low that spreads further.", "In r²SCAN the program doubted the state or energy of the saddle (replaced_spins).", "PBEsol has no value for the saddle, since its spin was shared out differently.", "In r²SCAN the search for lower electronic states lowered the saddle by 0.14 eV, and the values are for that lower state."], "host_crystal": {"space_group": "R-3c", "a_b_c_Å": {"r²SCAN": [4.759, 4.759, 12.996], "HSE06": [4.753, 4.753, 12.98], "PBEsol": [4.774, 4.774, 13.014], "DD-r²SCAN": [4.719, 4.719, 12.89]}, "volume_per_atom_Å3": {"r²SCAN": 8.5, "HSE06": 8.46, "PBEsol": 8.56, "DD-r²SCAN": 8.29}, "bulk_modulus_GPa": {"r²SCAN": 255, "HSE06": 258, "PBEsol": 242, "DD-r²SCAN": 277}, "elastic_constants_in_r²SCAN_GPa": {"C11": 499, "C12": 162, "C13": 119, "C14": 22, "C24": -22, "C33": 503, "C44": 150, "C56": 22, "C66": 168}, "band_gap_eV": {"r²SCAN": 7.15, "HSE06": 8.17, "PBEsol": 6.04, "DD-r²SCAN": 10.51}, "gap_under_pressure_meV_per_GPa": {"r²SCAN": 49.6, "HSE06": 51.3, "PBEsol": 49.4, "DD-r²SCAN": 50.2}}, "lowest_form": {"charge": 1, "net_spin_μB": 0, "structure_in_r²SCAN": {"point_group_within_0.1_Å": "1", "in_words": "One Cl has 3 Al at 2.13 to 2.24 Å and 1 Al at 2.39 Å, and lies on a site of O, which in the perfect crystal has 4 neighbours at a mean 1.91 Å. A site of O, which in the perfect crystal has 4 neighbours at a mean 1.91 Å, is empty, with 1 Al at 1.49 Å and 3 Al at 1.84 to 2.04 Å from its middle. The host's other largest moves are Al by 0.38 Å, Al by 0.32 Å and Al by 0.32 Å.", "nearest_atoms_Å": ["Cl 1.60 -0.07 1.05", "Al -0.24 -0.01 -0.47", "Al -2.33 -1.39 -1.89", "Al -2.34 1.35 -2.39", "Al -2.38 1.38 0.31", "Al 2.58 1.56 0.11", "Al 2.59 -1.64 2.11", "Al -0.08 -0.08 2.53"]}, "Bader_charges_and_volumes_in_r²SCAN": "Cl -0.94 e and 16.5 Å³; the perfect host's Al +2.60 e and 3.1 Å³; the perfect host's O -1.73 e and 12.1 Å³", "elastic_dipole_eV": {"r²SCAN": [10.7, 14.6, 21.4, -7.2, -2.4, -0.6], "HSE06": [10.5, 14.4, 21.0, -7.2, -2.5, -0.6], "PBEsol": [9.8, 13.4, 20.1, -6.7, -2.4, -0.6], "DD-r²SCAN": [11.4, 15.4, 22.1, -7.8, -2.6, -0.7]}, "relaxation_volume_Å3": {"r²SCAN": 9.9, "HSE06": 9.6, "PBEsol": 9.7, "DD-r²SCAN": 9.6}, "relaxation_volume_with_the_Fermi_level_at_the_conduction_band_Å3": {"r²SCAN": 17.8, "HSE06": 17.9, "PBEsol": 17.6, "DD-r²SCAN": 17.6}}, "saddle": {"charge": 1, "net_spin_μB": 0, "structure_in_r²SCAN": {"point_group_within_0.1_Å": "1", "in_words": "One Cl has 4 Al at 2.14 to 2.31 Å, and lies 0.18 Å from a site of O, which in the perfect crystal has 4 neighbours at a mean 1.91 Å. One O lies between the sites, with 2 Al at 1.77 to 1.86 Å. A site of O, which in the perfect crystal has 4 neighbours at a mean 1.91 Å, is empty, with 1 Al at 1.79 Å and 3 Al at 1.94 to 2.05 Å from its middle. A site of O, which in the perfect crystal has 4 neighbours at a mean 1.91 Å, is empty, with 1 Al at 1.53 Å and 3 Al at 1.92 to 2.15 Å from its middle. The host's other largest moves are Al by 0.55 Å and Al by 0.32 Å. The largest moments, in μB, are -0.17 on Al, 0.16 on Al, 0.15 on Al and -0.10 on Al.", "nearest_atoms_Å": ["Cl -0.59 -2.01 -0.84", "O 0.06 0.46 0.25", "Al 0.38 -0.17 -1.47", "Al 0.14 2.20 0.54", "Al 0.14 -0.61 2.10", "Al -2.24 0.69 0.14", "Al 2.57 0.70 2.75", "Al 2.64 0.75 0.05", "Al 0.34 -3.63 0.21", "Al 0.16 2.24 -2.23", "Al -2.31 -1.97 -2.26", "Al -2.34 -2.09 0.66"]}, "Bader_charges_and_volumes_in_r²SCAN": "Cl -0.96 e and 16.4 Å³; O -1.96 e and 14.0 Å³", "elastic_dipole_eV": {"r²SCAN": [25.9, 19.8, 25.1, -6.2, -1.8, 0.0], "HSE06": [25.5, 19.8, 24.6, -6.4, -1.7, 0.0], "DD-r²SCAN": [27.5, 20.1, 26.3, -6.1, -1.9, -0.1]}, "relaxation_volume_Å3": {"r²SCAN": 14.8, "HSE06": 14.5, "DD-r²SCAN": 14.3}, "relaxation_volume_with_the_Fermi_level_at_the_conduction_band_Å3": {"r²SCAN": 22.8, "HSE06": 22.7, "DD-r²SCAN": 22.3}}, "hop": {"largest_moves_between_its_ends": "O by (-1.6, 0.1, -2.2) Å", "barrier_eV": {"r²SCAN": 4.82, "HSE06": 4.97, "DD-r²SCAN": 5.22}, "migration_dipole_eV": {"r²SCAN": [13.2, 7.1, 3.7, -6.2, -1.8, 0.0], "HSE06": [13.1, 7.3, 3.6, -6.4, -1.7, 0.0], "DD-r²SCAN": [14.1, 6.6, 4.2, -6.1, -1.9, -0.1]}, "migration_volume_Å3": {"r²SCAN": 4.9, "HSE06": 4.9, "DD-r²SCAN": 4.7}, "slopes_of_the_barrier": {"meV_per_%_of_biaxial_strain": {"(0 0 1)": {"r²SCAN": -185, "HSE06": -186, "DD-r²SCAN": -188}}, "meV_per_%_of_strain_under_uniaxial_stress": {"[1 0 0]": {"r²SCAN": -116, "HSE06": -115, "DD-r²SCAN": -126}, "[0 1 0]": {"r²SCAN": -37, "HSE06": -38, "DD-r²SCAN": -34}, "[1 1 0]": {"r²SCAN": -42, "HSE06": -43, "DD-r²SCAN": -38}}}, "classical_rates_with_an_assumed_prefactor_of_1e13_per_s": {"at_400_°C": {"log10_of_hops_per_s": {"r²SCAN": -23.1, "HSE06": -24.2, "DD-r²SCAN": -26.1}, "factor_at_1_GPa_of_pressure": {"r²SCAN": 0.59, "HSE06": 0.59, "DD-r²SCAN": 0.6}, "range_of_the_methods_in_decades": 3.0}, "at_1000_°C": {"log10_of_hops_per_s": {"r²SCAN": -6.1, "HSE06": -6.7, "DD-r²SCAN": -7.7}, "factor_at_1_GPa_of_pressure": {"r²SCAN": 0.76, "HSE06": 0.76, "DD-r²SCAN": 0.76}, "range_of_the_methods_in_decades": 1.6}}}, "agreement_of_the_methods": "Each of the defect's volumes and slopes has 3 to 4 methods. Of the 9 that aren't close to zero, they agree on every sign, and their range is a median 4% of the largest size.", "series_in_r²SCAN": {"hydrostatic_pressure": {"volume_change_%": [-1.5, 0.0, 1.5], "pressure_GPa": [3.96, 0.0, -3.71], "lowest_form": {"mean_distance_from_Cl_to_its_3_nearest_Al_Å": [2.155, 2.167, 2.179], "mean_distance_from_an_empty_site_of_O_to_its_neighbours_Å": [1.824, 1.838, 1.852]}, "saddle": {"mean_distance_from_Cl_to_its_4_nearest_Al_Å": [2.199, 2.215, 2.232], "mean_distance_from_an_empty_site_of_O_to_its_neighbours_less_any_that_has_left_its_site_Å": [1.914, 1.929, 1.944]}, "barrier_eV": [4.937, 4.823, 4.701]}, "biaxial_strain_on_(0 0 1)": {"strain_%": [-2.0, -1.0, 0.0, 1.0, 2.0], "stress_GPa": [-12.97, -6.27, 0.0, 5.85, 11.31], "volume_change_per_unit_strain": 1.53, "lowest_form": {"mean_distance_from_Cl_to_its_3_nearest_Al_Å": [2.142, 2.154, 2.167, 2.18, 2.194], "mean_distance_from_an_empty_site_of_O_to_its_neighbours_Å": [1.809, 1.823, 1.838, 1.853, 1.869]}, "saddle": {"mean_distance_from_Cl_to_its_4_nearest_Al_Å": [2.186, 2.201, 2.215, 2.229, 2.242], "mean_distance_from_an_empty_site_of_O_to_its_neighbours_less_any_that_has_left_its_site_Å": [1.899, 1.913, 1.929, 1.945, 1.961]}, "barrier_eV": [5.16, 5.0, 4.823, 4.63, 4.421]}, "uniaxial_stress_along_[1 0 0]_unless_another_is_named": {"strain_%": [-1.0, 0.0, 1.0], "stress_GPa": [-4.31, 0.0, 4.23], "volume_change_per_unit_strain": 0.54, "lowest_form": {"direction": ["[1 0 0]", null, "[0 1 0]"], "mean_distance_from_Cl_to_its_3_nearest_Al_Å": [2.162, 2.167, 2.17], "mean_distance_from_an_empty_site_of_O_to_its_neighbours_Å": [1.835, 1.838, 1.847]}, "saddle": {"direction": ["[0 1 0]", null, "[1 0 0]"], "mean_distance_from_Cl_to_its_4_nearest_Al_Å": [2.211, 2.215, 2.223], "mean_distance_from_an_empty_site_of_O_to_its_neighbours_less_any_that_has_left_its_site_Å": [1.925, 1.929, 1.938]}, "barrier_eV": [4.87, 4.823, 4.706]}}, "run_times": ["r²SCAN relaxation and search for lower states of the perfect supercell, in the DFT code (190 atoms): 118 s on 8 vCPUs (AMD EPYC).", "r²SCAN relaxation and search for lower states, in the DFT code (189 atoms): 274 s on 8 vCPUs (Intel Xeon).", "r²SCAN relaxations and searches for lower states under strain of the perfect supercell, in the DFT code, 4 runs (190 atoms): 194 to 291 s each on 8 vCPUs (AMD EPYC).", "r²SCAN relaxations and searches for lower states under strain, in the DFT code (189 atoms): 711 s on 8 vCPUs (AMD EPYC).", "r²SCAN saddle search and search for lower states, in the DFT code (189 atoms): 1,746 s on 8 vCPUs (AMD EPYC).", "r²SCAN saddle searches and searches for lower states under strain, in the DFT code (189 atoms): 3,043 s on 8 vCPUs (AMD EPYC).", "HSE06 relaxation and search for lower states of the perfect supercell, in the DFT code (190 atoms): 35 s on one H200.", "HSE06 relaxation and search for lower states, in the DFT code (189 atoms): 1,383 s on 8 vCPUs (Intel Xeon).", "HSE06 saddle search and search for lower states, in the DFT code (189 atoms): 2,681 s on 8 vCPUs (AMD EPYC).", "PBEsol relaxation and search for lower states of the perfect supercell, in the DFT code (190 atoms): 55 s on 8 vCPUs (AMD EPYC).", "PBEsol relaxation and search for lower states, in the DFT code (189 atoms): 97 s on 8 vCPUs (AMD EPYC).", "PBEsol saddle search and search for lower states, in the DFT code (189 atoms): 1,009 s on 8 vCPUs (AMD EPYC).", "DD-r²SCAN relaxation and search for lower states of the perfect supercell, in the DFT code (190 atoms): 36 s on one H200.", "DD-r²SCAN relaxation and search for lower states, in the DFT code (189 atoms): 1,712 s on 16 vCPUs (AMD EPYC 9755).", "DD-r²SCAN saddle search and search for lower states, in the DFT code (189 atoms): 5,176 s on 16 vCPUs (Intel Xeon)."]}